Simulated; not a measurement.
{"title": "A matched pair for the selective deposition of Mo: MoOCl₄, with no inhibitor, on Rh(111) and on SiO₂", "precursor": "MoOCl₄ [tetrachlorooxomolybdenum]", "co-reactant": "H₂ [hydrogen]", "series": ["Selective deposition: MoOCl₄ [tetrachlorooxomolybdenum], with no inhibitor, on two surfaces. The first is each member in turn, and the second is amorphous SiO₂ with 4.1 OH per nm²", "Selective deposition: each precursor, with no inhibitor, on two surfaces. The first is bare Rh(111), and the second is amorphous SiO₂ with 4.1 OH per nm²"], "method": "Plane-wave PAW DFT, on periodic slabs. Learned potentials quenched any glass and proposed the poses and paths, and r²SCAN+rVV10 refined the lowest, so it gives the structures, bond lengths and charges. The other functionals' energies are single points on those structures, with hybrids only where the slab has a gap. A lower pose or path may exist, and only a few sorts of first reaction were searched.", "known_errors": "Such calculations failed our test of whether they predict a measured selectivity. A kinetic rule, which we fixed beforehand, turned their energies into a call of growth on one surface, on the other, or with no selectivity. It was right for 22 of 50 published cases (44%), where always saying “no selectivity” is right for 25. Of the 25 selective cases it got 6 and had 3 backwards, and it called 9 of the other 25 selective. Where all the functionals agreed it was right for 19 of 38. On 24 further cases it got 11, as does that same guess. This tests the slabs, the energies and that rule together, and says nothing of any one energy's accuracy. The simpler comparisons of rates that are given here weren't tested themselves, and neither they nor the methods' agreement should be read as a forecast of whether or where a film grows. Each surface is one small, ideal patch, which is taken to stay as it is. A rate is that of the most reactive site that was found, however scarce, so a face with few such sites can seem as reactive as one with many. Steps, grain boundaries, dirt, later reactions, the precursor's decomposition in the gas and the growth of nuclei are left out, so a ratio of first steps' rates isn't a film's selectivity. This method's transition states missed our check against measurements: r²SCAN+rVV10 put 18 of 19, mostly of small molecules on silicon and metals, lower against the gas than experiments do, and was off by 0.38 eV on average (76% of their mean size, or 3.7 decades in a rate at 250 °C), and rev-vdW-DF2 by 0.30 eV (59%). A second check judged r²SCAN+rVV10's mean errors by pass marks that we fixed beforehand. Its measurements are mostly of small molecules, and its desorptions mostly of weakly bound ones, near 200 K. The 55 free-energy barriers to desorption from metals were 22% off, mostly too high, which passes, but is no better than guessing one value for all (rev-vdW-DF2 was 30% off, mostly too low, and misses). Without Au and Ag r²SCAN+rVV10's error is 32%, which would miss. The 31 on bare oxides and graphite were 18% off, which passes (rev-vdW-DF2 was 29% off, and misses). The 20 prefactors of desorption were 1.5 decades off, mostly too high, which only just passes, but is no better than guessing one value for all. The 16 free-energy barriers to a first reaction on metals were 26% off, mostly too low, which misses (rev-vdW-DF2 was 26% off, mostly too low, and misses). The 14 free-energy barriers to a layer's decomposition on metals were 51% off, mostly too high, which misses, and is no better than guessing one value for all (rev-vdW-DF2 was 50% off, and misses). The worst was four times too high, in a perfect layer that left its fragments no free site, and 3 more layers gave no value. The 10 chances that a precursor reacts at a collision were 4.2 decades off, too high in 8, which misses, and is no better than guessing one value for all (rev-vdW-DF2 was 4.0 decades off, too high in 8, and misses). About half of those references are our estimates from the dose that saturates a face, whereas the calculation is for its best site. The 12 chances that H₂ or CH₄ reacts at a collision with a metal were 1.6 decades off, too high in 12, which passes (rev-vdW-DF2 was 1.0 decades off, too high in 10, and passes). The 43 full layers' densities were 27% off, which misses. On metals the outcome was right for 42 of 43 molecules that react on heating, and 18 of 27 that leave whole, which misses. Another 5 of its slowest cases hadn't ended. No rate was checked for a precursor of Mo, Ru or Hf, on a native oxide, or for any precursor on a layer. The SiO₂ slab isn't in its lowest form. The values here count from the slab as it was prepared, unless they say otherwise.", "definitions": "Energies are electronic ones, in eV, with no zero-point term. A binding energy, a top and a reaction energy count from the surface and the molecule apart, and are negative where they lie lower. A reaction's top is its highest saddle, or what stands in for one, and its products may lie higher still. Its barrier is that top above the whole molecule's bound state, as it's given. No barrier was searched between that state and the gas or a path's start, so the desorption barrier is taken as the binding's size. A reaction's values are those of the site where its path was followed, and its product may lie lower at another. A table of the fastest reaction's rates takes each method's own fastest at each temperature. A star marks what is bound to the surface, and ·H a molecule or ligand that has taken up a hydrogen.", "rates": {"about": "Rates are by transition-state theory, from each named method's energies on r²SCAN+rVV10's structures, with a value for each temperature. The spread is the range of the methods' logarithms. rev-vdW-DF2 and optB88-vdW are close kin, so their agreement shows little. Gases are ideal, with their translation, rigid rotation, symmetry number and spin. Calculated vibrations are r²SCAN+rVV10's harmonic ones, of the whole molecule and of the surface's light atoms that it engages. A small imaginary one counts as real, and any under 50 cm⁻¹ is raised to that. Estimated vibrations come from a rule of ours, which turns a gas's rigid motions into soft vibrations and is fitted to calculated ones, so their prefactors are only typical ones. On 919 calculated states, most of them outside that fit, it misses the free energy's thermal part by 12% on average (about 13-fold in a rate at 280 °C), and by far more with bulky ligands, so it's shifted to match a like calculated state where there is one. Where H₂ meets a precursor's fragment, the estimate for a top or an added product is instead the median of the like calculated ones, which misses those by 7% on average. Every site is taken to cover 0.2 nm², to match the calculated one, to ignore its neighbours and to trap each molecule that strikes it while it's empty. Desorption follows from that by detailed balance. “At once” marks a constant over kT/h, about 10¹³ s⁻¹, where this theory fails and no spread is given. A reaction's rate is how fast an unreacted site is converted for good, if that were its only reaction. A product can fall back until its by-product leaves, or until a further step uses it up, which is assumed to take a second. Only the time that a site spends unreacted is counted, so a rate can exceed that step's. A reaction with no barrier, whose product lies below the bound molecule, is taken straight from the gas, with no wait as that molecule, so its rate is an upper limit. An H atom that splits off an arriving molecule on a metal is assumed not to return. The rate includes the wait for a molecule, so it can't exceed the collisions, and methods that all reach that limit may still differ on the barrier. Tunnelling, other conformers and a weakly bound molecule's free gliding are left out, so the spread isn't the whole error. These are single steps on an ideal face, and not rates of growth.", "celsius": [250, 400, 550], "pressures_Pa": {"precursor": 10, "co-reactant": 100}}, "surfaces": {"Rh(111)": {"is": "bare Rh(111)", "note": "In r²SCAN+rVV10 this slab is slightly lower with weak magnetic moments, which are probably an artefact of the functional.", "work_function_eV": {"r²SCAN+rVV10": 5.22}}, "SiO₂": {"is": "amorphous SiO₂ with 4.1 OH per nm²", "note": "This is one patch of 1.5 nm² of one glass, whose sites differ from each other and from other patches'. It has strained small rings, and hollows about 5 Å deep.", "slab's_band_edges_from_the_vacuum_eV": {"r²SCAN+rVV10": {"highest_filled": -8.15, "lowest_empty": -1.93}, "HSE06-D3(BJ)": {"highest_filled": -9.09, "lowest_empty": -1.75}}}}, "precursor_on_the_clean_surfaces": {"Rh(111)": {"cell": "0.99 nm², 64 atoms before the gas, 3×3 k-points and 540 eV", "doubts": ["Some of these results are doubtful; see the notes after them."], "whole_molecule": {"held_by": "3 bonds between its Mo and the face's Rh and 6 bonds between its Cl and the face's Rh", "shortest_distances_Å": {"its Mo to the face's Rh": 2.55, "its Cl to the face's Rh": 2.4}, "its_most_stretched_bond": "Mo–Cl, by 15%", "bader_charge_of_the_bound_molecule_e": -0.68, "binding_energy_eV": {"r²SCAN+rVV10": -4.07, "rev-vdW-DF2": -3.27, "optB88-vdW": -3.22, "spread": "0.85 eV (21%)"}, "vibrations": "calculated", "desorption": {"log10_prefactor_per_second_at_400_C": 16.9, "log10_rate_constant_per_second": {"r²SCAN+rVV10": [-21.1, -12.6, -7.3], "rev-vdW-DF2": [-13.4, -6.6, -2.4], "optB88-vdW": [-12.9, -6.3, -2.1], "spread": [8.2, 6.3, 5.2]}}}, "fastest_reaction_by_r²SCAN+rVV10_at_400_C": {"equation": "MoOCl₄ → MoOCl₃* + Cl*", "doubts": ["Some of these results are doubtful; see the notes after them."], "sort": "scission of its Mo–Cl bond", "bader_charge_of_the_gas's_atoms_at_its_end_e": -0.82, "reaction_energy_eV": {"r²SCAN+rVV10": -4.51, "rev-vdW-DF2": -3.79, "optB88-vdW": -3.7, "spread": "0.81 eV (18%)"}, "vibrations": "calculated", "notes_on_the_results": {"doubts": ["No barrier was found on the path to its product, so its rate is an upper limit."]}}, "log10_rate_of_the_fastest_reaction_per_site_per_second": {"r²SCAN+rVV10": [4.2, 4.1, 4.1], "rev-vdW-DF2": [4.2, 4.1, 4.1], "optB88-vdW": [4.2, 4.1, 4.1], "spread": [0.0, 0.0, 0.0]}, "other_reactions": [{"equation": "MoOCl₄ → MoCl₄* + O*", "doubts": ["Some of these results are doubtful; see the notes after them."], "r²SCAN+rVV10": {"top_eV": -3.21, "reaction_energy_eV": -3.69}, "notes_on_the_results": {"doubts": ["At 400 °C its product mostly falls back.", "Another proposed path, which might be lower, came to nothing in DFT.", "Its reaction energy is that of a lower form of the product, to which no way was calculated."]}}], "notes_on_the_results": {"doubts": ["The search for poses also met a reacted state (MoOCl₄ → MoOCl₂* + Cl* + Cl*) at about -4.8 eV in r²SCAN+rVV10, below the bound molecule and every product on the surface that is given. No path to it is given, so the molecule may be held more firmly than these values and rates suggest."]}}, "SiO₂": {"cell": "1.45 nm², 101 atoms before the gas, 1×1 k-points and 540 eV", "whole_molecule": {"held_by": "1 bond between its Mo and the face's O and 1 hydrogen bond between its Cl and the face's H", "shortest_distances_Å": {"its Mo to the face's O": 2.42, "its Cl to the face's H": 2.36}, "its_most_stretched_bond": "Mo–Cl, by 4%", "bader_charge_of_the_bound_molecule_e": -0.02, "binding_energy_eV": {"r²SCAN+rVV10": -0.96, "rev-vdW-DF2": -0.78, "optB88-vdW": -0.95, "HSE06-D3(BJ)": -0.97, "ωB97M-V": -0.99, "spread": "0.21 eV (22%)"}, "vibrations": "calculated", "desorption": {"log10_prefactor_per_second_at_400_C": 17.2, "log10_rate_constant_per_second": {"r²SCAN+rVV10": [9.2, 11.0, 12.1], "rev-vdW-DF2": [10.9, 12.3, 13.2], "optB88-vdW": [9.3, 11.0, 12.1], "HSE06-D3(BJ)": [9.0, 10.9, 12.0], "ωB97M-V": [8.9, 10.7, 11.9], "spread": [2.0, 1.6, 1.3]}}}, "fastest_reaction_by_r²SCAN+rVV10_at_400_C": {"equation": "O–H* + MoOCl₄ → O–MoOCl₃* + HCl", "doubts": ["Some of these results are doubtful; see the notes after them."], "sort": "exchange of its Cl with the face's O–H", "lengths_at_its_top_Å": {"O–Mo, forming": 3.18}, "barrier_eV": {"r²SCAN+rVV10": 0.66, "rev-vdW-DF2": 0.58, "optB88-vdW": 0.61, "HSE06-D3(BJ)": 0.63, "ωB97M-V": 0.68, "spread": "0.10 eV (15%)"}, "top_eV": {"r²SCAN+rVV10": -0.3, "rev-vdW-DF2": -0.2, "optB88-vdW": -0.33, "HSE06-D3(BJ)": -0.34, "ωB97M-V": -0.31, "spread": "0.14 eV (47%)"}, "reaction_energy_with_the_by_product_in_the_gas_eV": {"r²SCAN+rVV10": 0.03, "rev-vdW-DF2": 0.08, "optB88-vdW": -0.03, "HSE06-D3(BJ)": -0.04, "ωB97M-V": -0.06, "spread": "0.14 eV"}, "the_same_with_the_product_settled_to_a_lower_form_which_the_rates_do_not_use_eV": {"r²SCAN+rVV10": -0.5, "rev-vdW-DF2": -0.35, "optB88-vdW": -0.5, "HSE06-D3(BJ)": -0.54, "ωB97M-V": -0.63, "spread": "0.28 eV (56%)"}, "desorption_barrier_of_the_by_product_eV": {"r²SCAN+rVV10": 0.5, "rev-vdW-DF2": 0.4, "optB88-vdW": 0.44, "HSE06-D3(BJ)": 0.42, "ωB97M-V": 0.36, "spread": "0.14 eV (28%)"}, "vibrations": "calculated", "log10_prefactor_per_second_at_400_C": 13.0, "notes_on_the_results": {"doubts": ["Its top is that of an earlier step, on the one way that DFT traced back from its path's start, and another way might be lower."]}}, "log10_rate_of_the_fastest_reaction_per_site_per_second": {"r²SCAN+rVV10": [1.4, 1.0, 0.8], "rev-vdW-DF2": [0.5, 0.3, 0.2], "optB88-vdW": [1.8, 1.3, 1.0], "HSE06-D3(BJ)": [1.9, 1.4, 1.1], "ωB97M-V": [1.6, 1.1, 0.9], "spread": [1.4, 1.1, 0.9]}, "other_reactions": [{"equation": "O–H* + MoOCl₄ → O–MoCl₄(OH)*", "doubts": ["Some of these results are doubtful; see the notes after them."], "r²SCAN+rVV10": {"top_eV": -0.11, "reaction_energy_eV": -0.13}, "notes_on_the_results": {"doubts": ["At 400 °C its product mostly falls back.", "Its product is only a shoulder just past the saddle, and no settled form of it was found."]}}]}}, "co_reactant_on_the_clean_surface": {"Rh(111)": {"cell": "0.99 nm², 64 atoms before the gas, 3×3 k-points and 510 eV", "doubts": ["Some of these results are doubtful; see the notes after them."], "whole_molecule": {"held_by": "2 bonds between its H and the face's Rh", "shortest_distances_Å": {"its H to the face's Rh": 1.63}, "its_most_stretched_bond": "H–H, by 31%", "bader_charge_of_the_bound_molecule_e": 0.01, "binding_energy_eV": {"r²SCAN+rVV10": -0.64, "rev-vdW-DF2": -0.45, "optB88-vdW": -0.37, "spread": "0.27 eV (42%)"}, "vibrations": "calculated", "desorption": {"log10_prefactor_per_second_at_400_C": 14.0, "log10_rate_constant_per_second": {"r²SCAN+rVV10": [8.4, 9.6, 10.4], "rev-vdW-DF2": [10.2, 11.0, 11.6], "optB88-vdW": [11.0, 11.7, 12.1], "spread": [2.6, 2.1, 1.7]}}}, "fastest_reaction_by_r²SCAN+rVV10_at_400_C": {"equation": "H₂ → H* + H*", "doubts": ["Some of these results are doubtful; see the notes after them."], "sort": "scission of its H–H bond", "bader_charge_of_the_gas's_atoms_at_its_end_e": -0.37, "reaction_energy_eV": {"r²SCAN+rVV10": -1.24, "rev-vdW-DF2": -1.01, "optB88-vdW": -0.87, "spread": "0.37 eV (30%)"}, "vibrations": "calculated", "notes_on_the_results": {"doubts": ["No barrier was found on the path to its product. By r²SCAN+rVV10 at 400 °C its H could return within a second, so its rate holds only if that H is carried off."]}}, "log10_rate_of_the_fastest_reaction_per_site_per_second": {"r²SCAN+rVV10": [6.2, 6.2, 6.1], "rev-vdW-DF2": [6.2, 6.2, 6.1], "optB88-vdW": [6.2, 6.2, 6.1], "spread": [0.0, 0.0, 0.0]}, "notes_on_the_results": {"doubts": ["The bound molecule has a bond far longer than in the gas (H–H, by 31%), so it's only loosely called whole."]}}}, "co_reactant_on_what_the_precursor_leaves_at_250_C": {"SiO₂": {"the_fragment": "It's the product of O–H* + MoOCl₄ → O–MoOCl₃* + HCl. The fragment is taken as given. By r²SCAN+rVV10 at 250 °C and 10 Pa it forms at 10^1.4 s⁻¹ for each site. That first reaction has doubts of its own. An atom that is called the face's may be the fragment's.", "cell": "1.45 nm², 105 atoms before the gas, 1×1 k-points and 540 eV", "whole_molecule": {"held_by": "no bond or hydrogen bond, going by distances", "shortest_distances_Å": {"its H to the face's Cl": 3.47}, "bader_charge_of_the_bound_molecule_e": 0.0, "binding_energy_eV": {"r²SCAN+rVV10": -0.02, "rev-vdW-DF2": -0.02, "optB88-vdW": -0.03, "HSE06-D3(BJ)": -0.04, "ωB97M-V": -0.03, "spread": "0.02 eV"}, "vibrations": "calculated", "desorption": {"log10_prefactor_per_second_at_400_C": 11.1, "log10_rate_constant_per_second": {"r²SCAN+rVV10": [12.0, 11.8, 11.6], "rev-vdW-DF2": [11.9, 11.8, 11.6], "optB88-vdW": [11.9, 11.7, 11.6], "HSE06-D3(BJ)": [11.8, 11.7, 11.5], "ωB97M-V": [11.9, 11.7, 11.6], "spread": [0.2, 0.1, 0.1]}}}, "fastest_reaction_by_r²SCAN+rVV10_at_400_C": {"equation": "MoOCl₃* + H₂ → MoHOCl₂* + HCl", "sort": "transfer of its hydrogen to the fragment's Cl", "lengths_at_its_top_Å": {"H–H, parting": 0.79, "H–Cl, forming": 2.05, "Mo–H, forming": 2.06}, "barrier_eV": {"r²SCAN+rVV10": 1.24, "rev-vdW-DF2": 1.26, "optB88-vdW": 1.28, "HSE06-D3(BJ)": 1.26, "ωB97M-V": 1.21, "spread": "0.07 eV (6%)"}, "top_eV": {"r²SCAN+rVV10": 1.21, "rev-vdW-DF2": 1.24, "optB88-vdW": 1.25, "HSE06-D3(BJ)": 1.22, "ωB97M-V": 1.18, "spread": "0.07 eV (6%)"}, "reaction_energy_with_the_by_product_in_the_gas_eV": {"r²SCAN+rVV10": 1.04, "rev-vdW-DF2": 1.02, "optB88-vdW": 1.09, "HSE06-D3(BJ)": 0.84, "ωB97M-V": 0.74, "spread": "0.35 eV (34%)"}, "desorption_barrier_of_the_by_product_eV": {"r²SCAN+rVV10": 0.39, "rev-vdW-DF2": 0.35, "optB88-vdW": 0.45, "HSE06-D3(BJ)": 0.42, "ωB97M-V": 0.39, "spread": "0.10 eV (26%)"}, "vibrations": "calculated", "log10_prefactor_per_second_at_400_C": 8.9}, "log10_rate_of_the_fastest_reaction_per_site_per_second": {"r²SCAN+rVV10": [-8.8, -6.0, -4.2], "rev-vdW-DF2": [-9.0, -6.2, -4.3], "optB88-vdW": [-9.1, -6.2, -4.4], "HSE06-D3(BJ)": [-8.8, -6.0, -4.2], "ωB97M-V": [-8.5, -5.8, -4.0], "spread": [0.6, 0.4, 0.4]}, "other_reactions": [{"equation": "MoOCl₃* + H₂ → MoHCl₃(OH)*", "r²SCAN+rVV10": {"top_eV": 2.19, "reaction_energy_eV": 1.09}, "notes_on_the_results": {"doubts": ["At 400 °C its product mostly falls back."]}}]}}, "comparison": {"about": "These are calculated steps on ideal slabs, and no forecast of whether or where a film grows, even where the methods agree. A rule that we built on such steps called 22 of 50 published cases of selective deposition rightly (44%), where always saying “no selectivity” gets 25. What follows comes from the same states as the rates above. The precursor's uptake is how often an empty site gains it for at least a second. Where the bound molecule stays that long, every collision is assumed to count, less any that a calculated saddle before that state turns back. Otherwise it's the collisions times the chance of its likeliest reaction that leaves its central atom there. It has a range where a product can fall back or carry that atom off, or where the whole molecule, if it ignored its neighbours, would fill most sites but leaves within a second, as the further step that uses that state up takes a second or no time. Where r²SCAN+rVV10 has a by-product leave within that second, its calculated exit is the further step, and gives no range.", "log10_of_the_precursor's_uptake_on_Rh(111)_over_that_on_SiO₂": {"r²SCAN+rVV10": [2.7, 3.1, 3.3], "rev-vdW-DF2": [3.6, 3.8, 3.8], "optB88-vdW": [2.4, 2.8, 3.0], "spread": [1.2, 1.0, 0.8]}, "at_400_C": "By r²SCAN+rVV10, on Rh(111) the precursor binds by 4.1 eV and stays, and is assumed to be taken up at every collision, which is an upper limit, as any barrier on its way in is left out. On SiO₂ the precursor is taken up by reacting (O–H* + MoOCl₄ → O–MoOCl₃* + HCl), at about 10^1 s⁻¹. On SiO₂ that reaction may have an easier way than the one that is given, so the rate may be too low. Its calculated uptake is at least tenfold faster on Rh(111) by all 3 methods. It's over 1 s⁻¹ on both by all 3 methods."}, "run_times": {"about": "Measured hours of all the calculations that this pair draws on, most of which other records share. A card is a GPU.", "programs": ["dft", "dft", "PET-MAD-S 1.6.0", "simple-dftd3 1.7"], "r²SCAN+rVV10": {"core_hours": 450.13}, "rev-vdW-DF2": {"core_hours": 18.86}, "optB88-vdW": {"core_hours": 28.61}, "HSE06-D3(BJ)": {"core_hours": 8.16, "card_hours": 0.06}, "ωB97M-V": {"core_hours": 15.48, "card_hours": 0.13}, "searches, and other runs": {"core_hours": 143.89, "card_hours": 0.09}}}